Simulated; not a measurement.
{"formula": "La2Pt3Ge4Si", "space_group": "P-4m2", "property": "relaxed structure and formation energy", "method": {"name": "r²SCAN", "program": "our DFT code", "known_error": "On alloys and other crystals with few anions or none in our tests, it missed measured formation enthalpies by 0.05 eV per atom and volumes by 1.5% on average. Its competing phases and elements may have used any of our builds. Put on one zero, their energies agreed within 0.13 meV per atom in nine of ten, but about one magnetic run in fifty ended in another state."}, "notes": ["A learned potential took the relaxation's first steps, and DFT finished it. No distortion of lower symmetry was looked for, except any that an order of spins or orbitals brings, so the crystal may be unstable against one.", "The values with spin–orbit coupling rest on a further run, with no atom moved. All the others leave it out. In our tests on six compounds, our DFT code and VASP differed by 0.01 eV per atom on average in the coupling's effect on the formation energy.", "The hull is built from a list of measured and predicted phases of these elements, in the same method. Most of those were relaxed by a learned potential and then loosely by DFT, which in a few left the potential's cell as it was.", "In our tests the cohesive energies of 22 transition metals missed by 0.4 eV per atom on average, and a compound carries its elements' errors in proportion.", "The states at the Fermi level are averaged over about 0.1 eV.", "A label such as Pt1 counts that element's sites, in the structure's order.", "The formation energy is relative to double hcp La, fcc Pt, diamond Ge and diamond Si.", "Our list of phases has no other structure of this formula, so none was compared."], "values": {"formation_energy_eV_per_atom": -0.892, "energy_above_hull_meV_per_atom": 74, "cohesive_energy_eV_per_atom": 5.4, "band_gap_eV": 0.0, "states_at_fermi_level_per_eV_per_atom": 0.35, "unenhanced_sommerfeld_coefficient_mJ_per_K2_per_mol_of_atoms": 0.83, "density_g_per_cm3": 10.06, "volume_Å3_per_atom": 19.51, "magnetic_order": "none", "formation_energy_with_spin_orbit_eV_per_atom": -0.881, "band_gap_with_spin_orbit_eV": 0.0, "states_at_fermi_level_with_spin_orbit_per_eV_per_atom": 0.33, "dimensions_of_bonding": 3, "is_polar": false, "nearest_neighbours_Å": {"Pt–Ge": 2.47, "Ge–Si": 2.57, "La–Ge": 3.33}, "neighbours": {"La": "8 Ge (4 at 3.33 and 4 at 3.35 Å), 6 Pt (2 at 3.35 and 4 at 3.37 Å) and 2 Si at 3.35 Å [1 more Ge at 3.83 Å]", "Pt1": "4 Ge at 2.57 Å, 4 Si at 3.12 Å and 4 La at 3.35 Å", "Pt2": "5 Ge (1 at 2.47 and 4 at 2.52 Å) and 4 La at 3.37 Å", "Ge1 and Ge2": "4 Pt at 2.52 Å, 4 Ge at 3.12 Å and 4 La at 3.33 Å", "Ge3": "3 Pt (1 at 2.47 and 2 at 2.57 Å), 2 Si at 2.57 Å and 4 La at 3.35 Å [1 more La at 3.83 Å]", "Si": "4 Ge at 2.57 Å, 4 Pt at 3.12 Å and 4 La at 3.35 Å"}, "shortest_distances_of_other_pairs_Å": {"Pt–Pt": 3.96}, "lowest_mixture_of_other_formulas": [{"formula": "La2Pt3Ge5", "space_group": "Ibam", "share_of_atoms": 0.5, "formation_energy_eV_per_atom": -0.932, "structure_is_from": "Alexandria"}, {"formula": "LaPt2GeSi", "space_group": "P4/nmm", "share_of_atoms": 0.25, "formation_energy_eV_per_atom": -1.117, "structure_is_from": "OQMD"}, {"formula": "LaPtGeSi", "space_group": "Cmcm", "share_of_atoms": 0.2, "formation_energy_eV_per_atom": -1.107, "structure_is_from": "OQMD"}, {"formula": "Ge", "share_of_atoms": 0.05}], "energy_above_that_mixture_meV_per_atom": 74}, "structure": {"cell": {"a": 4.418, "c": 9.997}, "sites": [["La", "2g", 0, 0.5, 0.2514], ["Pt", "1a", 0, 0, 0], ["Pt", "2g", 0, 0.5, 0.6214], ["Ge", "1c", 0.5, 0.5, 0.5], ["Ge", "1d", 0, 0, 0.5], ["Ge", "2g", 0, 0.5, 0.8686], ["Si", "1b", 0.5, 0.5, 0]], "relaxed_in": "r²SCAN", "before_relaxation": {"source": "a calculated one from the Alexandria database", "space_group": "P-4m2", "cell": {"a": 4.442, "c": 10.065}, "sites": [["La", "2g", 0, 0.5, 0.2507], ["Pt", "1a", 0, 0, 0], ["Pt", "2g", 0, 0.5, 0.623], ["Ge", "1c", 0.5, 0.5, 0.5], ["Ge", "1d", 0, 0, 0.5], ["Ge", "2g", 0, 0.5, 0.8688], ["Si", "1b", 0.5, 0.5, 0]]}}, "notes_on_the_results": {"notes": ["No lower state came from starting with parallel spins."]}, "run_times": {"relaxation_and_ground_state": ["The learned potential PET-MAD, first guess at the structure, which DFT may not use (10 atoms): 11 s on 4 vCPUs (Intel Xeon).", "Our DFT code, r²SCAN single point, 5 runs (10 atoms): from 10 s (192 k-points, light settings) to 21 s (432 k-points) on 4 vCPUs (AMD EPYC), summing to 81 s.", "Our DFT code, r²SCAN relaxation (10 atoms, 196 k-points, 4 steps): 20 s on 4 vCPUs (AMD EPYC).", "Our DFT code, r²SCAN relaxation (10 atoms, 432 k-points, 4 steps): 18 s on 16 vCPUs (AMD EPYC).", "Our DFT code, r²SCAN single point with band energies (10 atoms, 256 k-points, bands at 115 k-points): 11 s on 16 vCPUs (AMD EPYC).", "Our DFT code, r²SCAN single point with density of states (10 atoms, 147 k-points, 1,176-point k-mesh for the density of states): 15 s on 16 vCPUs (AMD EPYC).", "Our DFT code, r²SCAN+SOC single point with density of states (10 atoms, 147 k-points, 1,176-point k-mesh for the density of states): 39 s on 16 vCPUs (AMD EPYC).", "Together these used 30 vCPU-minutes."]}}